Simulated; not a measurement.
{"formula": "BaSrNiCu", "space_group": "R3m", "property": "Bader charges", "method": {"name": "r²SCAN+rVV10, with Bader's analysis of the density", "program": "our DFT code", "known_error": "In our tests on over 100 crystals, our DFT code's and VASP's mean charges of an element differed by 0.01 e in the median, and by about 0.3 e at most, in perchlorates, where our DFT code's match a calculation with all the electrons."}, "notes": ["A Bader charge is not an oxidation state: in a salt it's usually smaller, and in an alloy it also counts how the atoms share the space.", "Our own script averages the atoms' charges, and gives any maximum of the density on a bond between two like atoms of a non-metal or metalloid to those atoms.", "Electrons between the atoms, as in an electride, count as an atom's unless the density has a maximum there."], "structure": {"cell": {"a": 4.234, "c": 24.2}, "sites": [["Ba", "3a", 0, 0, 0], ["Sr", "3a", 0, 0, 0.1664], ["Ni", "3a", 0, 0, 0.7518], ["Cu", "3a", 0, 0, 0.4201]], "relaxed_in": "r²SCAN+rVV10", "starting_structure": "a calculated one from the Alexandria database"}, "values": {"mean_charges_e": {"Ba": 0.85, "Sr": 0.82, "Ni": -0.9, "Cu": -0.77}, "mean_basin_volumes_Å3": {"Ba": 39.4, "Sr": 38.3, "Ni": 24.3, "Cu": 23.2}}, "ground_state": {"method": "r²SCAN+rVV10", "program": "our DFT code", "energy_above_hull_meV_per_atom": 40, "magnetic_order": "none"}, "run_times": {"this_property": ["Our DFT code, r²SCAN+rVV10 single point with Bader charges (4 atoms, 2,048 k-points): 52 s on 4 vCPUs (AMD EPYC)."]}}